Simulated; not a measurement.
{"formula": "CaPb2RuO6", "space_group": "R-3", "property": "relaxed structure and formation energy", "method": {"name": "r²SCAN", "program": "dft", "known_error": "On oxides and halides in our tests, it missed measured formation enthalpies by 0.07 eV per atom and volumes by 1% on average. Its competing phases and elements may have used any of our builds. Put on one zero, their energies agreed within 0.13 meV per atom in nine of ten, but about one magnetic run in fifty ended in another state."}, "notes": ["A learned potential took the relaxation's first steps, and DFT finished it. No distortion of lower symmetry was looked for, except any that an order of spins or orbitals brings, so the crystal may be unstable against one.", "The values with spin–orbit coupling rest on a further run, with no atom moved and the spins started along c. All the others leave it out. In our tests on four compounds of Pb, formation energies lay 0.12 eV per atom below measured enthalpies on average without the coupling, and 0.03 below with it.", "The hull is built from a list of measured and predicted phases of these elements, in the same method. Most of those were relaxed by a learned potential and then loosely by DFT, which in a few left the potential's cell as it was.", "In our tests the cohesive energies of 22 transition metals missed by 0.4 eV per atom on average, and a compound carries its elements' errors in proportion.", "Without spin–orbit coupling, which lowers free atoms of Tl, Pb, Bi and Po, the cohesive energy is too high.", "The states at the Fermi level are averaged over about 0.1 eV.", "The formation energy is relative to fcc Ca, fcc Pb, hcp Ru and O₂ molecules.", "Our list of phases has no other structure of this formula, so none was compared.", "Without a U, r²SCAN can turn an insulating oxide or halide with moments into a metal.", "The magnetic orders were compared without spin–orbit coupling, which is strong on Ru, and can change which is lowest.", "r²SCAN can give a metal moments that are too large, or that the real one lacks, and can choose the wrong order."], "caution": "Some of these results are doubtful; see the notes after them.", "structure": {"cell": {"a": 5.936, "c": 13.541}, "sites": [["Ca", "3a", 0, 0, 0], ["Pb", "6c", 0, 0, 0.2648], ["Ru", "3b", 0, 0, 0.5], ["O", "18f", 0.0493, 0.4368, 0.2513]], "relaxed_in": "r²SCAN", "before_relaxation": {"source": "a calculated one, made by putting other elements into a structure from the Materials Project or the Crystallography Open Database and relaxing it with the learned potential PET-OMat", "space_group": "R-3", "cell": {"a": 5.97, "c": 13.815}, "sites": [["Ca", "3a", 0, 0, 0], ["Pb", "6c", 0, 0, 0.2656], ["Ru", "3b", 0, 0, 0.5], ["O", "18f", 0.0469, 0.4374, 0.2496]]}}, "values": {"formation_energy_eV_per_atom": -1.595, "energy_above_hull_meV_per_atom": 36, "cohesive_energy_eV_per_atom": 4.7, "band_gap_eV": 0.0, "states_at_fermi_level_per_eV_per_atom": 0.2, "unenhanced_sommerfeld_coefficient_mJ_per_K2_per_mol_of_atoms": 0.47, "density_g_per_cm3": 7.85, "volume_Å3_per_atom": 13.78, "magnetic_order": "ferromagnetic", "kind_of_order_is_decided_in_this_method": true, "net_moment_μB_per_formula_unit": 2.0, "formation_energy_with_spin_orbit_eV_per_atom": -1.534, "band_gap_with_spin_orbit_eV": 0.0, "states_at_fermi_level_with_spin_orbit_per_eV_per_atom": 0.2, "dimensions_of_bonding": 3, "is_polar": false, "nearest_neighbours_Å": {"Ru–O": 1.93, "Ca–O": 2.32, "Pb–O": 2.47}, "neighbours": {"Ca": "6 O at 2.32 Å [CaO₆ octahedron, angles 81 to 99°]", "Pb": "6 O (3 at 2.47 and 3 at 2.56 Å)", "Ru": "6 O at 1.93 Å [RuO₆ octahedron]", "O": "1 Ru at 1.93 Å, 1 Ca at 2.32 Å and 2 Pb at 2.47 and 2.56 Å"}, "shortest_distances_of_other_pairs_Å": {"Pb–Ru": 3.19, "Ca–Pb": 3.55, "Pb–Pb": 3.9}, "lowest_mixture_of_other_formulas": [{"formula": "Pb4Ru4O13", "space_group": "F-43m", "share_of_atoms": 0.35, "formation_energy_eV_per_atom": -1.261, "structure_is_from": "the Materials Project"}, {"formula": "Ca4Ru2O9", "space_group": "P2_1/c", "share_of_atoms": 0.25, "formation_energy_eV_per_atom": -2.36, "structure_is_by_analogy": true}, {"formula": "Pb3O4", "space_group": "P4_2/mbc", "share_of_atoms": 0.233, "formation_energy_eV_per_atom": -1.166, "structure_is_from": "the Materials Project"}, {"formula": "CaPbO3", "space_group": "R-3", "share_of_atoms": 0.167, "formation_energy_eV_per_atom": -1.964, "structure_is_from": "OQMD"}], "energy_above_that_mixture_meV_per_atom": 36}, "notes_on_the_results": {"notes": ["Through its 6 O, Ca shares edges with 6 Pb, and corners with 6 Ru. Through its 6 O, Pb shares a face with 1 Ru, edges with 3 Ca and 3 Pb, and corners with 3 Ru. Through its 6 O, Ru shares faces with 2 Pb, and corners with 6 Ca and 6 Pb.", "The Ru ions lie on a symmetry axis and, by a rough count from the net moment, may have their d level partly filled. Uniform strains that split it led to no clearly lower state, but no run started from a Jahn–Teller distortion that alternates from ion to ion. So r²SCAN could have missed a gap that needs such a distortion, or an order of the orbitals or charges.", "Its electrons could fill whole bands, but these overlap the next by at least 1.07 eV."]}, "run_times": {"relaxation_and_ground_state": ["The learned potential PET-MAD, first guess at the structure, which DFT may not use (10 atoms): 10 s on 4 vCPUs (AMD EPYC).", "r²SCAN single point, 6 runs (spin-polarised): from 4 s (10 atoms, 4×4×4 k-mesh) to 74 s (20 atoms, 108 k-points, light settings) on 4 vCPUs, summing to 3.2 min.", "r²SCAN single point (20 atoms, 360 k-points, spin-polarised): 29 s on 16 vCPUs (AMD EPYC).", "r²SCAN relaxation (10 atoms, 7×7×7 k-mesh, spin-polarised, 6 steps): 26 s on 4 vCPUs (AMD EPYC 9R45).", "r²SCAN relaxation (20 atoms, 160 k-points, spin-polarised, 7 steps): 41 s on 16 vCPUs (AMD EPYC).", "r²SCAN single point, 6 runs (10 atoms, light settings): from 8 s (196 k-points, spin-polarised) to 26 s (98 k-points, spin-polarised) on 4 vCPUs (Intel Xeon), summing to 83 s.", "r²SCAN single point, 3 runs (spin-polarised): from 9 s (20 atoms, 81 k-points, light settings) to 53 s (40 atoms, 169 k-points) on 16 vCPUs (Intel Xeon), summing to 82 s.", "r²SCAN relaxation (40 atoms, 98 k-points, spin-polarised, 6 steps): 27 s on 16 vCPUs (Intel Xeon).", "r²SCAN single point with band energies, 2 runs (10 atoms, 676 k-points, spin-polarised): 14 s (bands at 6 k-points) and 28 s (bands at 294 k-points) on 16 vCPUs (Intel Xeon).", "r²SCAN single point with density of states (10 atoms, 5×5×5 k-mesh, 10×10×10 k-mesh for the density of states, spin-polarised): 9 s on 16 vCPUs (Intel Xeon).", "r²SCAN+SOC single point with density of states (10 atoms, 5×5×5 k-mesh, 10×10×10 k-mesh for the density of states): 46 s on 16 vCPUs (Intel Xeon).", "Together these used 94 vCPU-minutes."]}}